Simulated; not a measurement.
{"formula": "Ag6Au5Zn", "space_group": "Immm", "property": "electric field gradients and quadrupole couplings", "method": {"name": "r²SCAN", "program": "dft", "known_error": "These runs use's own PAW data, which differ from the ground state's."}, "notes": ["The gradients are for atoms at rest. Vzz is the tensor's principal value of largest size. A coupling is the size of eQVzz/h, for the isotope's tabulated quadrupole moment Q (Stone, IAEA, INDC(NDS)-0833, 2021). A site's number counts its element's sites in the structure's order.", "Spin–orbit coupling is left out, which can move the gradients at and beside Au. In our tests it moved some heavy elements' by next to nothing, and Bi's in Bi₂Se₃ by over half."], "caution": "Some of these results are doubtful; see the notes after them.", "values": {"sites": {"Ag1": {"Vzz_1e21_V_per_m2": 2.54, "asymmetry": 0.27}, "Ag2": {"Vzz_1e21_V_per_m2": 2.29, "asymmetry": 0.85}, "Au1": {"Vzz_1e21_V_per_m2": 4.51, "asymmetry": 0.29, "Vzz_axis": "along b", "isotope": "197Au", "quadrupole_coupling_size_MHz": 59.6, "highest_NQR_line_MHz": 30.2}, "Au2": {"Vzz_1e21_V_per_m2": 3.46, "asymmetry": 0.58, "Vzz_axis": "along b", "isotope": "197Au", "quadrupole_coupling_size_MHz": 45.8, "highest_NQR_line_MHz": 24.2}, "Au3": {"Vzz_1e21_V_per_m2": -0.96, "asymmetry": 0.14, "Vzz_axis": "along b", "isotope": "197Au", "quadrupole_coupling_size_MHz": 12.8, "highest_NQR_line_MHz": 6.4}, "Zn": {"Vzz_1e21_V_per_m2": 2.31, "asymmetry": 0.33, "isotope": "67Zn", "quadrupole_coupling_size_MHz": 6.82, "highest_NQR_line_MHz": 2.0}}}, "structure": {"cell": {"a": 4.027, "b": 8.385, "c": 12.163}, "sites": [["Ag", "4g", 0, 0.2483, 0], ["Ag", "8l", 0, 0.2497, 0.3338], ["Au", "2b", 0, 0.5, 0.5], ["Au", "4i", 0, 0, 0.1697], ["Au", "4j", 0.5, 0, 0.3432], ["Zn", "2c", 0.5, 0.5, 0]], "relaxed_in": "r²SCAN", "starting_structure": "a calculated one from the Alexandria database"}, "ground_state": {"method": "r²SCAN", "program": "dft", "energy_above_hull_meV_per_atom": 18, "magnetic_order": "none"}, "notes_on_the_results": {"notes": ["At Au1, a coarser mesh of k-points changes the gradient by 13%.", "At Au2, a coarser mesh of k-points changes the gradient by 12%.", "At Au3, a coarser mesh of k-points changes the gradient by 15%.", "By Löwdin's projections in the DFT code, Au1's d orbitals hold 9.80 electrons, and dxy + dx²−y² − (dxz + dyz)/2 − dz² is −0.01, with z along the axis of Vzz; Au2's d orbitals hold 9.80 electrons, and dxy + dx²−y² − (dxz + dyz)/2 − dz² is −0.01, with z along the axis of Vzz; Au3's d orbitals hold 9.80 electrons, and dxy + dx²−y² − (dxz + dyz)/2 − dz² is −0.01, with z along the axis of Vzz. These counts move charge from anions to cations, so they compare only between sites with like neighbours, and to about 0.03 electron. A positive imbalance makes Vzz more positive, but uneven p orbitals, which aren't counted, often outweigh it.", "The gradient at Au1, Au2 and Au3 is less sure than the known error says. Those of linear gold(I) were 11 to 38% too small, and those of square-planar gold(III) up to 1.9 mm/s off, most of all where the measured one is near zero.", "At Ag1, Ag2 and Zn, a coarser mesh of k-points may change the gradient by up to a quarter, or by 0.04 × 10²¹ V/m² where it is small.", "Where the asymmetry is near 1, Vzz's sign and axis say little."]}, "run_times": {"this_property": ["r²SCAN single point with electric field gradients (12 atoms, 1,080 k-points): 82 s on 4 vCPUs (Intel Xeon).", "r²SCAN single point with electric field gradients on a coarser k-mesh as a check (12 atoms, 432 k-points): 44 s on 4 vCPUs (Intel Xeon).", "r²SCAN single point (12 atoms, 432 k-points): 55 s on 4 vCPUs (AMD EPYC).", "Together these used 12 vCPU-minutes."]}}